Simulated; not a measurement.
{"formula": "HfZrRuIr", "space_group": "F-43m", "property": "plasma frequency and Fermi velocity", "method": {"name": "r²SCAN", "program": "The DFT code and BoltzTraP2 26.3.1", "known_error": "In our tests on 28 metals, its plasma frequencies missed the measured ones by 13% in the median and were mostly too high, most of all in the magnets Fe and FeSn, at 1.7 and 2.6 times the measured."}, "notes": ["BoltzTraP2 interpolated the bands from 256 irreducible k-points. The sums over the Fermi surface are at 300 K, without spin–orbit coupling. The plasma frequency is Drude's, unscreened. All electrons are taken to have one mean free path λ, which isn't calculated. Correlations that make electrons heavier are left out.", "These are the figures of the magnetic order that is given, and can change much with that order.", "The remaining notes are on the crystal's structure and ground state.", "The magnetic orders were compared without spin–orbit coupling, which is strong on Ru, and can change which is lowest.", "r²SCAN can give a metal moments that are too large, or that the real one lacks, and can choose the wrong order."], "values": {"plasma_frequency_eV": 5.49, "rms_fermi_velocity_1e5_m_per_s": 6.09, "resistivity_times_mean_free_path_1e-16_ohm_m2": 10.5, "spin_polarisation_of_current_percent": 41}, "structure": {"cell": {"a": 6.528}, "sites": [["Hf", "4a", 0, 0, 0], ["Zr", "4b", 0.5, 0.5, 0.5], ["Ru", "4c", 0.25, 0.25, 0.25], ["Ir", "4d", 0.75, 0.75, 0.75]], "relaxed_in": "r²SCAN", "starting_structure": "a calculated one from the Alexandria database"}, "ground_state": {"method": "r²SCAN", "program": "dft", "energy_above_hull_meV_per_atom": 80, "magnetic_order": "ferromagnetic"}, "notes_on_the_results": {"notes": ["The mean plasma frequency is 4.61 eV for the majority spin and 2.98 eV for the minority spin, which add in squares. In these sums the two spins have 0.41 and 0.13 states per eV and atom, with root-mean-square velocities of 5.83 and 6.88 × 10⁵ m/s. With one relaxation time, the current's spin polarisation is 41%, in favour of the majority spin."]}, "run_times": {"this_property": ["r²SCAN single point with band energies, 2 runs (4 atoms, 3,456 k-points, spin-polarised): 32 s (bands at 45 k-points) and 36 s (bands at 104 k-points) on 4 vCPUs (AMD EPYC).", "r²SCAN single point with band energies, 3 runs (4 atoms, 3,456 k-points, spin-polarised): from 16 s (bands at 256 k-points) to 19 s (bands at 320 k-points) on 16 vCPUs (AMD EPYC), summing to 52 s.", "BoltzTraP2, band interpolation and Boltzmann transport, 3 runs (4 atoms): from 13 s (7 bands, 45 irreducible k-points) to 20 s (8 bands, 256 irreducible k-points) on 4 vCPUs (AMD EPYC), summing to 48 s.", "Together these used 22 vCPU-minutes."]}}